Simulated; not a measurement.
{"formula": "Zr2FePdCu2In2", "space_group": "P-4m2", "property": "orbital make-up of the electronic states", "method": {"name": "r²SCAN, with Löwdin's projections of the states", "program": "our DFT code", "known_error": "In our tests on 61 crystals, our DFT code and VASP agreed within 0.05 eV on a centre and 1 point on a share nine times in ten, but another choice of orbitals often changes a share by 10 to 60% of itself, and typically moves a centre by 0.1 eV, or by 0.3 for an early metal's d and 0.7 for a metal's p."}, "notes": ["Our DFT code projects the states on free atoms' orbitals, made orthogonal by Löwdin's method, and our own script averages over energy, so counts and shares are approximate.", "A shell's centre is the mean energy of the middle 80% of its filled states, over all its element's atoms, and its marks are the means around their 10% and 90% points. Its count includes its share of the bonds, so a formally empty shell has one too.", "Energies are from the Fermi level, and states are counted down to −12 eV, or −17 for Zr 4d, In 5s and In 5p. A shell may have gaps between its marks, so its centre is a mean and needn't be a level. Weight in a distant band can pull a mark far out, and the centre too.", "Densities of states are of both spins, and are converged to about 5%, except beside narrow peaks and in dips. Those at the Fermi level are averaged over about 0.1 eV, so beside a steep edge they take in its tail.", "The rest of the states lies in shells that aren't named, such as most elements' outer s, or in no orbital, as between the atoms. Most metals' empty p shells aren't projected on, so their neighbours' counts and shares take in part of that weight.", "These states are calculated without spin–orbit coupling, which would split In 5p.", "The remaining notes are on the crystal's structure and ground state.", "r²SCAN puts the magnetic metals Cr, Fe and Co too low in energy beside many of their compounds, so one that has been made can seem unstable, most of all where that element is among its competing phases.", "r²SCAN can give a metal moments that are too large, or that the real one lacks, and can choose the wrong order."], "values": {"filled_shells": {"Zr 4d": {"electrons_per_atom": 3.2, "centre_eV": -2.18, "lower_mark_eV": -5.2, "upper_mark_eV": -0.3}, "Fe 3d": {"electrons_per_atom": 6.8, "centre_eV": -1.78, "lower_mark_eV": -3.3, "upper_mark_eV": -0.5}, "Pd 4d": {"electrons_per_atom": 9.3, "centre_eV": -3.48, "lower_mark_eV": -4.7, "upper_mark_eV": -2.0}, "Cu 3d": {"electrons_per_atom": 9.7, "centre_eV": -3.28, "lower_mark_eV": -4.0, "upper_mark_eV": -2.4}, "In 5s": {"electrons_per_atom": 1.2, "centre_eV": -6.47, "lower_mark_eV": -8.0, "upper_mark_eV": -2.4}, "In 5p": {"electrons_per_atom": 2.7, "centre_eV": -2.9, "lower_mark_eV": -5.4, "upper_mark_eV": -0.6}}, "states_at_the_fermi_level_per_eV_per_atom": 0.48, "mean_states_per_eV_per_atom_in_ranges_from_the_fermi_level": {"−1.5 to 0 eV": 0.77, "−0.3 to 0 eV": 0.63, "0 to 0.3 eV": 0.33, "0 to 1.5 eV": 0.35}, "shares_at_the_fermi_level_percent": {"Zr 4d": 49, "Fe 3d": 15, "In 5p": 15, "Cu 3d": 9, "Pd 4d": 3, "In 5s": 1, "the rest": 8}, "states_at_the_fermi_level_per_eV_per_atom_of_its_element": {"Zr 4d": 0.94, "Fe 3d": 0.58, "Pd 4d": 0.14, "Cu 3d": 0.18, "In 5s": 0.01, "In 5p": 0.29}}, "structure": {"cell": {"a": 4.547, "c": 6.476}, "sites": [["Zr", "2g", 0, 0.5, 0.2474], ["Fe", "1a", 0, 0, 0], ["Pd", "1c", 0.5, 0.5, 0.5], ["Cu", "1b", 0.5, 0.5, 0], ["Cu", "1d", 0, 0, 0.5], ["In", "2g", 0, 0.5, 0.7592]], "relaxed_in": "r²SCAN", "starting_structure": "a calculated one from the Open Quantum Materials Database"}, "ground_state": {"method": "r²SCAN", "program": "our DFT code", "energy_above_hull_meV_per_atom": 54, "magnetic_order": "antiferromagnetic"}, "notes_on_the_results": {"notes": ["Within 1.5 eV of the Fermi level the density of states, per eV and atom and averaged over about 0.1 eV, is highest (1.00) at −0.60 eV. Within 1.5 eV of the Fermi level it is lowest (0.22) at +0.40 eV."]}, "run_times": {"this_property": ["Our DFT code, r²SCAN single point with density of states (16 atoms, 6×6×6 k-mesh, 10×10×10 k-mesh for the density of states, spin-polarised): 84 s on 16 vCPUs (AMD EPYC)."]}}